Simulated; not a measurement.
{"formula": "V3RhAu", "space_group": "I4mm", "property": "Mössbauer parameters", "of": {"nucleus": "197Au"}, "method": {"name": "r²SCAN", "program": "dft", "known_error": "Those of linear gold(I) were 11 to 38% too small, and those of square-planar gold(III) up to 1.9 mm/s off, most of all where the measured one is near zero. These runs use the DFT code's usual PAW data, as the ground state did."}, "notes": ["The hyperfine field rests on the calculated magnetic order, leaves out its orbital and dipolar parts, which can be as large, and isn't given as a value. It has hardly been tested at this nucleus, and may be several times off.", "Spin–orbit coupling is left out, which can move the gradients at and beside Au. In our tests it moved some heavy elements' by next to nothing, and Bi's in Bi₂Se₃ by over half.", "The gradients are those of the magnetic state, whose order, uneven filling of the orbitals or slight distortion can give a site a gradient or an asymmetry that the structure's symmetry forbids.", "The line was fitted to shifts from −1.47 to +2.45 mm/s, so one outside that range may be further off."], "caution": "The crystal's structure or ground state is in some doubt; see the notes after the results.", "structure": {"cell": {"a": 3.034, "c": 15.473}, "sites": [["V", "2a", 0, 0, 0], ["V", "2a", 0, 0, 0.1844], ["V", "2a", 0, 0, 0.5859], ["Rh", "2a", 0, 0, 0.7669], ["Au", "2a", 0, 0, 0.3926]], "relaxed_in": "r²SCAN", "starting_structure": "a calculated one from the Open Quantum Materials Database"}, "values": {"sites": {"Au": {"isomer_shift_mm_per_s": null, "quadrupole_splitting_mm_per_s": -1.67, "Vzz_1e21_V_per_m2": -15.7, "asymmetry": 0.01, "Vzz_axis": "along c (towards a neighbouring V)", "contact_hyperfine_field_T": null}}}, "ground_state": {"method": "r²SCAN", "program": "dft", "energy_above_hull_meV_per_atom": 96, "magnetic_order": "antiferromagnetic", "kind_of_order_is_decided_in_this_method": false}, "notes_on_the_results": {"notes": ["The parameters are for atoms at rest. Velocities are for the γ ray of 77.3 keV. The splitting has the sign of eQVzz, for the ground level's tabulated quadrupole moment Q of +547 mb (Stone, IAEA, INDC(NDS)-0833, 2021).", "At Au the isomer shift comes out as +3.56 mm/s.", "At Au the calculation gives a contact hyperfine field of size 0.5 T.", "By Löwdin's projections in the DFT code, Au's d orbitals hold 9.62 electrons, and dxy + dx²−y² − (dxz + dyz)/2 − dz² is +0.03, with z along the axis of Vzz. These counts move charge from anions to cations, so they compare only between sites with like neighbours, and to about 0.03 electron. A positive imbalance makes Vzz more positive, but uneven p orbitals, which aren't counted, often outweigh it.", "The isomer shift is against a source in Pt, from the density at the nucleus by a straight line that is fitted to the measured shifts of 12 sites. It misses those by nearly a fifth of their range, so the shift isn't given as a value.", "The remaining notes are on the crystal's structure and ground state.", "The magnetic order is undecided, since the lowest states are too close to rank with confidence. DFT often gives a metal weak moments that the real one lacks, so this one's may not be real."]}, "run_times": {"this_property": ["r²SCAN single point with electric field gradients (10 atoms, 2,880 k-points, spin-polarised): 3.5 min on 16 vCPUs (Intel Xeon).", "r²SCAN single point with electric field gradients on a coarser k-mesh as a check (10 atoms, 1,350 k-points, spin-polarised): 2.8 min on 16 vCPUs (Intel Xeon).", "r²SCAN single point (10 atoms, 800 k-points, spin-polarised): 80 s on 16 vCPUs (AMD EPYC).", "Together these used 2.0 vCPU-hours."]}}